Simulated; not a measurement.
{"material": "V5SiB2", "space_group": "I4/mcm (140)", "method": "Plane-wave PAW DFT in our DFT code, on a perfect, fully ordered crystal, which may really be disordered, or stable only at another pressure or temperature. The main method, r²SCAN, relaxed it at 0 K within its space group, and searched its primitive cell for a lower electronic or magnetic state. Its Fermi surface is in r²SCAN, PBEsol, LAK (the meta-GGA of Lebeda, Aschebrock and Kümmel) and HSE06, all from that structure and any moments, with no further search. Spin–orbit coupling is left out unless it's named. The interpolated bands were cut into sheets at a row of energies, for a thermal mean at 295 K, and Chambers's formula was summed over the electrons' semiclassical orbits on them, without magnetic breakdown. Except in any section on phonons, the scattering isn't calculated. Every state is assumed to have either the same mean free path λ or the same relaxation time, whose size then cancels from the weak-field Hall coefficient. In r²SCAN and PBEsol the sheets are the program's coarser ones, since the run with the usual ones failed. The Hall tensors for assumed scattering in r²SCAN and PBEsol, at 295 K, and any bands' parts of them, come instead from further runs, in which our own code summed the weak-field limit of Chambers's formula over the sheets' triangles, with no orbits. Those sheets were cut at the usual accuracy, though in r²SCAN and PBEsol without the program's optional refinement.", "definitions": "The Hall tensor R is that of E = (R B) × J, and is negative for electrons. Its mean is a third of its trace. The Hall density is 1/|eR|, from that mean, and counts the carriers only for a single round pocket. ρλ is the resistivity times an equal path, and its mean is that of the mean conductivity. The Hall mobility is the size of the mean R over the mean resistivity, so in an anisotropic metal it mixes directions. It's left out where the anisotropy is extreme, or puts it above the mobility for every choice of axes. The ballistic conductance is per area of the named plane. x lies along a, y in the plane of a and b, and z at right angles to both.", "tests": "Our tests, as shares of a Hall tensor's largest component (or of 0.5e-10 m³/C, if that is more), for assumed scattering: in the main method, finer meshes and sheets moved about 4,000 metals' tensors at 0 K by a median 0.3%, about one in 100 by over 10%, and the worst by 56%. Our own sum over the triangles stands in for the orbits where the usual sheets failed, where ρλ differs over tenfold between directions, or where the tensors at 0 and 295 K lie very far apart. In PBEsol, VASP with BoltzTraP2 repeated 131 cells of up to 8 atoms within a median 2.5% for equal paths and 5% for equal times, though a tenth were over about 20% off, and the worst 73%. The finer settings moved the mean transverse magnetoresistance at 100 T nm by a median 0.3% of itself and up to 20%, where it's over 0.001%. HSE06's k-mesh is twice as coarse as the others', and neither it nor the phonons' meshes were tested.", "lab_check": "Our Hall coefficients missed their lab check, which was fixed beforehand for equal paths. In 15 nonmagnetic compounds at room temperature, two of them silicides and none an aluminide, the main method's differed from the measured ones by a median 59%, with one sign wrong, and 5 of 14 elements' signs were wrong too. For equal times the compounds' differed by 57%, with no sign wrong. With the phonons' own scattering they differed by 39%, with no sign wrong, in the 14 that gave a value. Most of the measurements are of films or were read off figures, and three doubtful ones were left out. Other studies of three of our worst misses, which we looked for only afterwards, differ from those used by up to tenfold and lie nearer to ours, so these figures may overstate our errors up to twofold.", "doubts": ["Some of these results are doubtful; see the notes after them."], "with_the_phonons'_scattering": "Its phonons weren't calculated, so its stability is unchecked too.", "Hall_coefficient_at_295_K_for_assumed_scattering_1e-10_m3_C": {"r²SCAN": {"equal_mean_free_paths": {"field along a": 4.1, "field along c": 4.53, "mean": 4.24}, "equal_relaxation_times": {"field along a": 4.17, "field along c": 7.74, "mean": 5.36}}, "PBEsol": {"equal_mean_free_paths": {"field along a": 3.87, "field along c": 4.35, "mean": 4.03}, "equal_relaxation_times": {"field along a": 3.86, "field along c": 6.82, "mean": 4.85}}, "LAK": {"equal_mean_free_paths": {"field along a": 4.23, "field along c": 4.43, "mean": 4.3}, "equal_relaxation_times": {"field along a": 4.34, "field along c": 7.88, "mean": 5.52}}, "HSE06": {"equal_mean_free_paths": {"field along a": 4.71, "field along c": 4.38, "mean": 4.6}, "equal_relaxation_times": {"field along a": 4.54, "field along c": 8.45, "mean": 5.85}}}, "its_mean_for_equal_paths": {"sign": "All 4 methods with a value have it positive, though they share that assumption.", "range_across_methods_1e-10_m3_C": 0.57, "as_percent_of_their_mean_size": 13.0}, "from_that_mean": {"r²SCAN": {"sign": "as of holes", "Hall_density_1e22_per_cm3": 1.47, "Hall_density_per_atom": 0.163, "Hall_mobility_for_each_nm_of_path_cm2_V_s": 2.52}, "PBEsol": {"sign": "as of holes", "Hall_density_1e22_per_cm3": 1.55, "Hall_density_per_atom": 0.171, "Hall_mobility_for_each_nm_of_path_cm2_V_s": 2.38}, "LAK": {"sign": "as of holes", "Hall_density_1e22_per_cm3": 1.45, "Hall_density_per_atom": 0.161, "Hall_mobility_for_each_nm_of_path_cm2_V_s": 2.56}, "HSE06": {"sign": "as of holes", "Hall_density_1e22_per_cm3": 1.36, "Hall_density_per_atom": 0.15, "Hall_mobility_for_each_nm_of_path_cm2_V_s": 2.76}}, "by_band_in_r²SCAN_for_equal_paths": {"about": "The bands near the Fermi level, upwards in energy, but for those with next to no part. Two that a screw axis sticks together on a face of the zone count as one.", "bands": [{"percent_of_the_conductivity": 4.8, "part_of_the_mean_Hall_coefficient_1e-10_m3_C": 1.06}, {"percent_of_the_conductivity": 8.6, "part_of_the_mean_Hall_coefficient_1e-10_m3_C": 1.3}, {"percent_of_the_conductivity": 39.6, "part_of_the_mean_Hall_coefficient_1e-10_m3_C": 3.56}, {"percent_of_the_conductivity": 47.0, "part_of_the_mean_Hall_coefficient_1e-10_m3_C": -1.68}]}, "magnetoresistance": {"about": "The rise of the resistivity in a field, in % and to no finer than 0.001, for equal paths. It depends only on the field times the path. A mean is over fields and currents along x, y and z. These values have no lab check.", "transverse_mean": {"r²SCAN": {"100 T nm": 2.0, "1000 T nm": 52.0}, "PBEsol": {"100 T nm": 2.1, "1000 T nm": 52.0}, "LAK": {"100 T nm": 2.0, "1000 T nm": 53.0}, "HSE06": {"100 T nm": 1.8, "1000 T nm": 54.0}}, "longitudinal_mean": {"r²SCAN": {"100 T nm": 0.64, "1000 T nm": 10.0}, "PBEsol": {"100 T nm": 0.67, "1000 T nm": 11.0}, "LAK": {"100 T nm": 0.67, "1000 T nm": 11.0}, "HSE06": {"100 T nm": 0.6, "1000 T nm": 11.0}}, "in_r²SCAN_at_100_T_nm": {"field along x": {"current along x": 0.73, "current along y": 1.6, "current along z": 2.7}, "field along y": {"current along x": 1.6, "current along y": 0.73, "current along z": 2.7}, "field along z": {"current along x": 1.8, "current along y": 1.8, "current along z": 0.47}}}, "Fermi_surface": {"r²SCAN": {"rho_lambda_1e-16_ohm_m2": {"along a": 17.8, "along c": 15.2, "mean": 16.8}, "mean_speed_1e5_m_s": 3.21, "ballistic_conductance_1e15_S_m2": {"(001)": 0.479, "(100)": 0.434, "(110)": 0.427, "(101)": 0.436, "(111)": 0.437}}, "PBEsol": {"rho_lambda_1e-16_ohm_m2": {"along a": 17.4, "along c": 16.0, "mean": 16.9}, "mean_speed_1e5_m_s": 2.93, "ballistic_conductance_1e15_S_m2": {"(001)": 0.465, "(100)": 0.438, "(110)": 0.432, "(101)": 0.438, "(111)": 0.439}}, "LAK": {"rho_lambda_1e-16_ohm_m2": {"along a": 17.9, "along c": 14.9, "mean": 16.8}, "mean_speed_1e5_m_s": 3.41, "ballistic_conductance_1e15_S_m2": {"(001)": 0.484, "(100)": 0.432, "(110)": 0.425, "(101)": 0.438, "(111)": 0.437}}, "HSE06": {"rho_lambda_1e-16_ohm_m2": {"along a": 18.3, "along c": 14.2, "mean": 16.7}, "mean_speed_1e5_m_s": 4.21, "ballistic_conductance_1e15_S_m2": {"(001)": 0.497, "(100)": 0.425, "(110)": 0.419, "(101)": 0.438, "(111)": 0.436}}}, "at_0_K": {"Hall_coefficient_1e-10_m3_C": {"r²SCAN": {"equal_mean_free_paths": {"field along a": 3.48, "field along c": 4.47, "mean": 3.81}, "equal_relaxation_times": {"field along a": 3.92, "field along c": 7.78, "mean": 5.21}}}, "largest_change_of_a_component_with_finer_meshes_and_sheets_in_r²SCAN": {"equal_mean_free_paths": {"1e-10_m3_C": 0.005, "percent_of_the_largest_component": 0.1}, "equal_relaxation_times": {"1e-10_m3_C": 0.008, "percent_of_the_largest_component": 0.1}}}, "copper_calculated_likewise": {"Hall_coefficient_at_295_K_1e-10_m3_C": {"with_the_phonons'_scattering": {"r²SCAN": -0.399, "PBEsol": -0.389, "RPBE": -0.477}, "equal_mean_free_paths": {"r²SCAN": -0.357, "PBEsol": -0.358, "LAK": -0.35, "HSE06": -0.375}, "equal_relaxation_times": {"r²SCAN": -0.452, "PBEsol": -0.453, "LAK": -0.444, "HSE06": -0.472}}, "transverse_magnetoresistance_at_100_T_nm_percent": {"r²SCAN": 0.027, "PBEsol": 0.027, "LAK": 0.027, "HSE06": 0.028}}, "structure_in_r²SCAN": {"conventional_cell": {"lengths_A": [5.7531, 5.7531, 10.6961], "angles_deg": [90.0, 90.0, 90.0]}, "primitive_vectors_A": [[-2.8766, 2.8766, 5.3481], [2.8766, -2.8766, 5.3481], [2.8766, 2.8766, -5.3481]], "fractional_sites": [["V", 0.0, 0.0, 0.0], ["V", 0.5, 0.5, 0.0], ["V", 0.8068, 0.3068, 0.8394], ["V", 0.4674, 0.9674, 0.1606], ["V", 0.3068, 0.4674, 0.5], ["V", 0.9674, 0.8068, 0.5], ["V", 0.0326, 0.1932, 0.5], ["V", 0.6932, 0.5326, 0.5], ["V", 0.5326, 0.0326, 0.8394], ["V", 0.1932, 0.6932, 0.1606], ["Si", 0.25, 0.25, 0.0], ["Si", 0.75, 0.75, 0.0], ["B", 0.8847, 0.3847, 0.2695], ["B", 0.1153, 0.6153, 0.7305], ["B", 0.3847, 0.1153, 0.5], ["B", 0.6153, 0.8847, 0.5]]}, "notes_on_the_results": {"doubts": ["In HSE06 the program warned of a possible lower state, with a gap or unpaired spins, though true metals can get that warning too. None was searched for."]}, "run_times": ["r²SCAN relaxation of the crystal, with a search for lower electronic states, in our DFT code (16 atoms): 703 s on 32 vCPUs (AMD EPYC).", "r²SCAN Fermi sheets at 295 K, with their orbits in a magnetic field, in our DFT code, in which at least one calculation stopped for want of memory: 100 s on 16 vCPUs (AMD EPYC).", "r²SCAN Fermi sheets at 295 K, with their orbits in a magnetic field, in our DFT code (16 atoms): 46 s on 16 vCPUs (AMD EPYC 9R45).", "r²SCAN Fermi sheets at 0 K, with their orbits in a magnetic field, in our DFT code, 2 runs (16 atoms): 73 to 80 s each on 16 vCPUs (AMD EPYC, Intel Xeon).", "PBEsol Fermi sheets at 295 K, with their orbits in a magnetic field, in our DFT code, in which at least one calculation stopped for want of memory: 98 s on 16 vCPUs (AMD EPYC).", "PBEsol Fermi sheets at 295 K, with their orbits in a magnetic field, in our DFT code (16 atoms): 70 s on 16 vCPUs (Intel Xeon).", "LAK Fermi sheets at 295 K, with their orbits in a magnetic field, in our DFT code (16 atoms): 437 s on 16 vCPUs (AMD EPYC 9755).", "HSE06 Fermi sheets at 295 K, with their orbits in a magnetic field, in our DFT code (16 atoms): 318 s on 16 vCPUs (AMD EPYC).", "r²SCAN Fermi sheets at 295 K, for the sum over their triangles, in our DFT code (16 atoms): 114 s on 16 vCPUs (Intel Xeon).", "PBEsol Fermi sheets at 295 K, for the sum over their triangles, in our DFT code (16 atoms): 30 s on 16 vCPUs (AMD EPYC)."]}